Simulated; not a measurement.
{"formula": "Sr2SnO4", "space_group": "Cmce", "property": "a calculation that gave no result", "of": {"calculation": "a search for hops in a learned potential", "settings": {"ion": "O", "by": "interstitial"}}, "method": {"name": "a search for hops in a learned potential, for the crystal as relaxed in r²SCAN", "program": "UPET 0.3.1, and the DFT code"}, "notes": ["The remaining notes are on the crystal's structure and ground state.", "The gap in r²SCAN is typically 20 to 30% too narrow, by our tests."], "structure": {"cell": {"a": 5.719, "b": 12.534, "c": 5.806}, "sites": [["Sr", "8f", 0, 0.1469, 0.4873], ["Sn", "4a", 0, 0, 0], ["O", "8e", 0.25, 0.4834, 0.25], ["O", "8f", 0, 0.1628, 0.0466]], "relaxed_in": "r²SCAN", "starting_structure": "a calculated one from the Materials Project"}, "ground_state": {"method": "r²SCAN", "program": "dft", "energy_above_hull_meV_per_atom": 0, "magnetic_order": "none"}, "notes_on_the_results": {"notes": ["No barrier is given for interstitial O, since the search in the learned potential failed to reach the saddle of a hop that may decide the barrier, and a second search, in PET-OMat, gave no sound path either. So DFT had no sound path to calculate. The search ran in the learned potential PET-MAD, in a supercell of 84 atoms that repeats every 11.6 Å, with the crystal's lattice held. The interstitial and its saddles were then relaxed again in a cell of 252 atoms (12.5 Å), whose energies are given. The potential has no notion of charge. The interstitial can rest in several forms. Form A is at (0.13, 0.20, 0.14), with 1 O at 1.48 Å. Form B, which is 0.14 eV higher, is at (0.12, 0.80, 0.10), with 1 O at 1.48 Å. Energies are counted from the interstitial's lowest form. The interstitial's lowest hops are one from form A to form B, in which 2 atoms move together, by 1.17 and 1.05 Å, with its saddle at 0.21 eV; another from form A to form B, in which 2 atoms move together, by 1.17 and 1.05 Å, at 0.26 eV; one from form B to form B, in which 2 atoms move together, by 1.17 and 1.17 Å, at 0.27 eV; one from form A to form A, in which 2 atoms move together, by 1.05 and 1.05 Å, at 0.27 eV; one from form B to form B, in which 2 atoms move together, by 2.83 and 2.83 Å, at 1.20 eV. Of 40 candidate hops, 15 were followed to a saddle. As the potential relaxes them, without DFT, the hops that it followed to a saddle cross the crystal along a at 1.20 eV, which is at best an upper limit. That figure doesn't count as a value. Halfway along, and roughly relaxed by the potential in the smaller cell, one hop whose saddle wasn't reached lies at 0.73 eV. The search broke down there, so that is no result. Its band had its highest image at 4.83 eV when given up, which is no result either. The search was then repeated with PET-OMat as the potential. As the potential relaxes them, without DFT, the hops that it followed to a saddle cross the crystal in the ac plane at 0.48 eV, which fails a check and may be far off. That figure doesn't count as a value. Halfway along, and roughly relaxed by the potential in the smaller cell, one hop whose saddle wasn't reached lies at 0.41 eV. The search broke down there, so that is no result. Its band had its highest image at 6.02 eV when given up, which is no result either. Every barrier, place, length and energy here, but the perfect crystal's, comes from structures that the learned potential relaxed and DFT didn't. Fixed settings of the search for hops, unless a run says otherwise: BFGS relaxes the defect's forms to 0.015 eV/Å or for 150 steps, whichever comes first. A band starts with 5 to 9 images between its ends, and has springs of 1 eV/Å² and the improved tangent. FIRE moves it to 0.3 eV/Å or for 25 steps, and then, with its top image climbing and looser limits for the others, to 0.04 eV/Å or for 80 steps. A band that passes a resting place is split there. A top image that hasn't settled is then moved on its own, by BFGS. A hop is given up if its ends relax to other places, if over 0.12 eV/Å is left on its top image, or if an atom jumps over 2.2 Å between images. In a larger cell BFGS relaxes each form and saddle to 0.01 eV/Å or for 110 steps, with a saddle kept from moving along its band. Any band still running 120 minutes into the search is stopped, and so is any relaxation at 180 minutes. Within one search, any second potential only recalculates the energies, with no atom moved, and its figures aren't given here.", "In hindsight, the atoms don't move in step in the hops whose moves are 1.17 and 1.17 Å; and 1.05 and 1.05 Å; and 2.83 and 2.83 Å, though they're said to move together. At the top of each path, at least one of them has under a third of the fastest one's pace, for the length of its move."]}, "run_times": {"this_calculation": ["The learned potential PET-MAD, relaxations and nudged elastic bands for an interstitial's hops (85 atoms, at least 15 paths, minima and saddles relaxed again with 253 atoms): 2.1 h on 16 vCPUs (AMD EPYC).", "The learned potential PET-OMat, relaxations and nudged elastic bands for an interstitial's hops (85 atoms, at least 14 paths, minima and saddles relaxed again with 253 atoms): 85 min on 16 vCPUs (AMD EPYC).", "Together these used 56 vCPU-hours."]}}